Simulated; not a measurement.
{"formula": "PdO2", "space_group": "Pnnm", "property": "electric field gradients and quadrupole couplings", "method": {"name": "r²SCAN", "program": "dft", "known_error": "In our tests on 74 crystals, 83 quadrupole couplings of various elements lay typically 10% from the measured ones, and within 25% four times in five, though small ones can be far off."}, "notes": ["The gradients are for atoms at rest. Vzz is the tensor's principal value of largest size. A coupling is the size of eQVzz/h, for the isotope's tabulated quadrupole moment Q (Stone, IAEA, INDC(NDS)-0833, 2021)."], "caution": "The crystal's structure or ground state is in some doubt; see the notes after the results.", "structure": {"cell": {"a": 4.499, "b": 4.507, "c": 3.092}, "sites": [["Pd", "2a", 0, 0, 0], ["O", "4g", 0.3599, 0.2576, 0]], "relaxed_in": "r²SCAN", "starting_structure": "a calculated one from the Open Quantum Materials Database"}, "values": {"sites": {"Pd": {"Vzz_1e21_V_per_m2": null}, "O": {"Vzz_1e21_V_per_m2": -16.0, "asymmetry": 0.18, "Vzz_axis": "at 78° to its shortest bond (to Pd)", "isotope": "17O", "quadrupole_coupling_size_MHz": 9.9, "highest_NQR_line_MHz": 2.95}}}, "ground_state": {"method": "r²SCAN", "program": "dft", "energy_above_hull_meV_per_atom": 0, "magnetic_order": "none"}, "notes_on_the_results": {"notes": ["In 10²¹ V/m², Vzz comes out as −4.0 (asymmetry 0.03) at Pd. That isn't given as a value, since it's what is left of large parts that cancel, on which our codes have disagreed.", "By Löwdin's projections, O's p orbital along the axis of Vzz holds 1.84 electrons, and the two across it 1.49 each on average. These counts move charge from anions to cations, so they compare only between sites with like neighbours, and to about 0.03 electron. In our tests such counts followed large changes of a gradient, but not always those of about 10%.", "The remaining notes are on the crystal's structure and ground state.", "In r²SCAN, a gap as narrow as this crystal's is often half the real one, or less."]}, "run_times": {"this_property": ["r²SCAN single point with electric field gradients (6 atoms, 588 k-points): 7 s on 4 vCPUs (AMD EPYC).", "r²SCAN single point (6 atoms, 588 k-points): 9 s on 4 vCPUs (AMD EPYC).", "Together these used 64 vCPU-seconds."]}}